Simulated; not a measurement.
{"formula": "CaFe2Al", "space_group": "Pmma", "property": "plasma frequency and Fermi velocity", "method": {"name": "r²SCAN", "program": "The DFT code and BoltzTraP2 26.3.1", "known_error": "In our tests on 28 metals, its plasma frequencies missed the measured ones by 13% in the median and were mostly too high, most of all in the magnets Fe and FeSn, at 1.7 and 2.6 times the measured."}, "notes": ["BoltzTraP2 interpolated the bands from 1575 irreducible k-points. The sums over the Fermi surface are at 300 K, without spin–orbit coupling. The plasma frequency is Drude's, unscreened. All electrons are taken to have one mean free path λ, which isn't calculated. Correlations that make electrons heavier are left out.", "These are the figures of the magnetic order that is given, and can change much with that order.", "The remaining notes are on the crystal's structure and ground state.", "r²SCAN puts the magnetic metals Cr, Fe and Co too low in energy beside many of their compounds, so one that has been made can seem unstable, most of all where that element is among its competing phases.", "r²SCAN can give a metal moments that are too large, or that the real one lacks, and can choose the wrong order."], "structure": {"cell": {"a": 5.186, "b": 3.956, "c": 7.146}, "sites": [["Ca", "2e", 0.25, 0, 0.3202], ["Fe", "2b", 0, 0.5, 0], ["Fe", "2e", 0.25, 0, 0.9086], ["Al", "2f", 0.25, 0.5, 0.6871]], "relaxed_in": "r²SCAN", "starting_structure": "a calculated one from the Alexandria database"}, "values": {"plasma_frequency_eV": 3.85, "rms_fermi_velocity_1e5_m_per_s": 4.22, "resistivity_times_mean_free_path_1e-16_ohm_m2": 17.4, "lowest_plasma_frequency_eV": 3.37, "highest_plasma_frequency_eV": 4.16, "resistivity_times_mean_free_path_along_best_axis_1e-16_ohm_m2": 13.6, "resistivity_times_mean_free_path_along_worst_axis_1e-16_ohm_m2": 27.8, "spin_polarisation_of_current_percent": 61}, "ground_state": {"method": "r²SCAN", "program": "dft", "energy_above_hull_meV_per_atom": 142, "magnetic_order": "ferromagnetic"}, "notes_on_the_results": {"notes": ["The plasma frequency is 4.16 eV along b, 3.96 along a and 3.37 along c, with a root mean square of 3.85.", "The resistivity times λ is 13.6 × 10⁻¹⁶ Ω m² along b, 16.0 along a and 27.8 along c, with a harmonic mean of 17.4.", "The mean plasma frequency is 3.45 eV for the majority spin and 1.71 eV for the minority spin, which add in squares. In these sums the two spins have 0.24 and 0.35 states per eV and atom, with root-mean-square velocities of 5.95 and 2.42 × 10⁵ m/s. With one relaxation time, the current's spin polarisation is 61%, in favour of the majority spin."]}, "run_times": {"this_property": ["r²SCAN single point with band energies, 9 runs (8 atoms, 660 k-points, spin-polarised): from 13 s (bands at 96 k-points) to 40 s (bands at 320 k-points) on 16 vCPUs, summing to 3.6 min.", "BoltzTraP2, band interpolation and Boltzmann transport, 4 runs (8 atoms, 12 bands): from 10 s (96 irreducible k-points) to 27 s (1,575 irreducible k-points) on 4 vCPUs (AMD EPYC), summing to 65 s.", "Together these used 61 vCPU-minutes."]}}